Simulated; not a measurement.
{"formula": "TlDy2CuS4", "space_group": "Cmcm", "property": "refractive index and optical absorption", "method": {"name": "r²SCAN by independent particles, moved to HSE06's gap, without excitons, local fields, phonons or spin–orbit coupling", "program": "our DFT code", "known_error": "We have no test with 4f electrons held in the core, and in our tests on 54 other crystals with direct gaps over 1.2 eV, it missed the refractive index measured below the gap by 3% on average."}, "notes": ["If p, d or f levels of Tl form a band edge, spin–orbit coupling mixes them, which can brighten a weak or forbidden transition, though not one that parity forbids, and can shrink the spread between polarisations. The 4f electrons of Dy are held in the core, so every transition from or to them is missing, and the real crystal can absorb light below these onsets.", "The onsets share the error of HSE06's gap. In our tests on 80 compounds of Cu or Ag, HSE06 missed the measured gap by 0.35 eV on average, and was usually too narrow.", "Coordinates of k are in the reciprocal axes of the conventional cell.", "The remaining notes are on the crystal's structure and ground state.", "Dy is calculated as trivalent, with its 4f electrons held in the core, so their moment and levels are left out. Its PAW file is pslibrary's, regenerated with an added f projector that was set by agreement with VASP.", "r²SCAN puts Cu's and Ag's filled d levels too high, so such a compound's gap is typically 0.6 to 1.1 eV too narrow, and can close.", "The ground state's values with spin–orbit coupling are our DFT code's without it, plus the changes that VASP finds in r²SCAN, since our DFT code can't add it with our PAW files that hold 4f electrons in the core."], "structure": {"cell": {"a": 3.944, "b": 13.538, "c": 13.713}, "sites": [["Tl", "4c", 0, 0.1069, 0.25], ["Dy", "8f", 0, 0.3659, 0.0625], ["Cu", "4c", 0, 0.8337, 0.25], ["S", "4a", 0, 0, 0], ["S", "4c", 0, 0.4274, 0.25], ["S", "8f", 0, 0.262, 0.61]], "relaxed_in": "r²SCAN", "starting_structure": "a calculated one from the Alexandria database"}, "values": {"refractive_index_at_long_wavelengths": 2.57, "electronic_permittivity": 6.6, "refractive_index_at_589_nm": 2.76, "refractive_index_at_589_nm_by_polarisation": {"along a": 2.76, "along b": 2.73, "along c": 2.79}, "birefringence_at_long_wavelengths": 0.058, "birefringence_at_589_nm": 0.069, "abbe_number": null, "onset_of_direct_absorption_at_1_per_μm_eV": 2.27, "onset_above_band_gap_eV": 0.57, "onset_of_direct_absorption_at_10_per_μm_eV": 3.64, "direct_absorption_at_589_nm_per_μm": 0, "efficiency_of_an_ideal_solar_cell_0.5_μm_thick_by_direct_absorption_percent": 8.4}, "ground_state": {"method": "r²SCAN", "program": "our DFT code", "energy_above_hull_meV_per_atom": 0, "magnetic_order_without_4f_moments": "none"}, "notes_on_the_results": {"notes": ["Every transition is moved up by 0.73 eV, which makes the least direct gap 2.14 eV, as in HSE06. The band gap in HSE06 is 1.70 eV, and without phonons nothing is absorbed between the two.", "The transition across r²SCAN's least direct gap, at the zone-boundary point k = (0, 1, 0), is forbidden or nearly so: its Kane energy 2|p|²/m is under 0.01 eV. The first transition at that point whose mean Kane energy is 1 eV or more lies 2.06 eV higher.", "Some polarisation reaches 1 per μm at 2.23 eV, and at 3.27 eV all of them do, a spread of 1.05 eV. By axis, it is first reached at 3.27 eV along a, 2.23 eV along b and 2.29 eV along c. In between, the strongest absorption falls back to 1.2 per μm, at 3.08 eV.", "Up to 9 eV, the mean ε₂, smoothed by 0.1 eV, has peaks of 9.1 at 4.3 eV and 9.8 at 6.2 eV.", "The mean index rises by 0.1340 from 656 to 486 nm, for an Abbe number of 13.1, which doesn't count, since the crystal absorbs at or near those wavelengths.", "Sunlight (AM1.5G) offers 22.4 mA/cm² above the band gap of 1.70 eV, of which a film 500 nm thick on a mirror, with no reflection at its front, absorbs 6.6 by direct transitions. With only the radiative loss of a perfect absorber with that gap, a film's efficiency would be 8.4%. With so indirect a gap a real film also absorbs with a phonon's help, as silicon does, and could be far more efficient."]}, "run_times": {"this_property": ["Our DFT code, HSE06 single point with band energies (16 atoms, 40 k-points, bands at 2 k-points): 3.8 min on 16 vCPUs (Intel Xeon).", "Our DFT code, r²SCAN single point with independent-particle optics (16 atoms, 48 k-points, 24-point k-mesh for the optics, 167 bands, k·p interpolation between the k-points): 3.0 min on 4 vCPUs (Intel Xeon).", "Our DFT code, r²SCAN single point with independent-particle optics (16 atoms, 48 k-points, 1 k-point for the optics, 44 empty bands): 51 s on 4 vCPUs (Intel Xeon).", "Together these used 76 vCPU-minutes."]}}